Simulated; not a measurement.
{"formula": "SrCaF4", "space_group": "R-3m", "property": "point defect", "of": {"defect": "interstitial H"}, "method": {"name": "HSE06 supercell at one k-point, with the atoms held where r²SCAN left them after a search in PBEsol, and corrected for its size", "program": "VASP 6.6.1, with our DFT code for the band gap and the permittivities, and pydefect 0.10.1 for the correction", "known_error": "Hydrogen's levels were 0.09 eV from measured ones on average in eight semiconductors, though in wide gaps it came out deep where a shallow state is also seen."}, "notes": ["Charges from +1 to −1 were calculated, in a supercell of 66 atoms whose images lie 10.5 Å apart. There, at one mean-value k-point, away from Γ, VASP relaxed eleven defect structures with PBEsol, and then, with r²SCAN, the best at each charge that the defect held. A relaxation stops, often at its first step in the second functional, once it is predicted to gain under 4 meV more in the first or 8 meV in the second, and that gain is counted. One that runs out of steps may have up to 50 meV left. The size correction (after Kumagai and Oba) uses a static permittivity of 6.8 to 7.6 by axis.", "Only its likeliest places were calculated, so a lower one may have been missed. Only the nearest neighbours are listed, so longer bonds may be left out.", "The remaining notes are on the crystal's structure and ground state.", "The gap of a halide in r²SCAN is typically 25 to 35% too narrow, by our tests."], "caution": "Some of these results are doubtful; see the notes after them.", "values": {"host_band_gap_eV": 9.04, "stable_charges": [1, -1], "transition_levels": [{"charges": "+1/-1", "above_valence_band_eV": 6.03, "below_conduction_band_eV": 3.01}]}, "structure": {"cell": {"a": 3.979, "c": 19.408}, "sites": [["Sr", "3a", 0, 0, 0], ["Ca", "3b", 0, 0, 0.5], ["F", "6c", 0, 0, 0.1292], ["F", "6c", 0, 0, 0.3794]], "relaxed_in": "r²SCAN", "starting_structure": "a calculated one from the Alexandria database"}, "ground_state": {"method": "r²SCAN", "program": "our DFT code", "energy_above_hull_meV_per_atom": 15, "magnetic_order": "none"}, "notes_on_the_results": {"notes": ["VASP then ran HSE06 on three of the defect's structures and on the perfect cell, with the atoms held. Those are the states that were stable in r²SCAN or might become so, and the hybrid hasn't tested any other charge. The valence-band top is the perfect cell's highest level, moved by r²SCAN's step from its k-point to the true top, and the gap of 9.0 eV is HSE06's by our DFT code.", "As the Fermi level rises through the gap, the defect's charge goes from +1 to −1. (+1/−1) lies 6.03 eV above the valence-band top and 3.01 eV below the conduction-band bottom. It takes more than one electron at once (negative U), and there the charge 0 lies 0.61 eV higher.", "Counting from the valence-band top, the study from r²SCAN's energies, in the same gap, has (+1/−1) at 5.88 eV.", "At a charge of +1, it has 2 F at 1.11 to 1.15 Å. At a charge of −1, it has 8 F at 2.54 to 2.64 Å, 3 Sr at 2.58 Å and 3 Ca at 2.77 Å.", "HSE06 often makes so wide a gap too narrow, by a few tenths of an eV or, in the widest, by over 2 eV, so levels may lie further from one edge or both than is given, and one just inside the true gap may be missed.", "Another form of this crystal is 1 meV per atom lower, so this one may be unstable to a distortion that this supercell can't hold."]}, "run_times": {"this_property": ["Our DFT code, r²SCAN single point (6 atoms, 108 k-points): 5 s on 4 vCPUs (Intel Xeon).", "Our DFT code, HSE06 single point with band energies (6 atoms, 64 k-points, bands at 1 k-point): 9 s on 16 vCPUs (AMD EPYC).", "Our DFT code, r²SCAN single point with band energies (6 atoms, 256 k-points, bands at 4 k-points): 8 s on 4 vCPUs (Intel Xeon).", "Our DFT code, r²SCAN DFPT Γ-point phonons, permittivity and Born charges with their ground state (6 atoms, 108 k-points, further k-points of its own for the field's response): 30 s on 4 vCPUs (Intel Xeon).", "pydefect, finite-size charge corrections, 13 runs: 2 to 3 s each on 4 vCPUs (AMD EPYC), summing to 35 s.", "Its runs, timed or not, include those on the perfect crystal, and the semilocal search for the defect's structures."]}}